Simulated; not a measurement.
{"formula": "Zn4BeS5", "space_group": "I-4m2", "property": "Pockels effect", "method": {"name": "r²SCAN perturbation theory for χ⁽²⁾, the Raman tensors, the Born charges and the vibrations at Γ, in a clamped cell at 0 K and at low optical frequency", "program": "The DFT code, with our own scripts for combining those by Veithen, Gonze and Ghosez's formula", "known_error": "In our tests on ten bulk crystals with gaps over 1.5 eV in r²SCAN, a main entry was typically 16% from the measured one and 0.6 to 1.3 times it, but three or four times off against films of AlN and GaN, and other entries were rougher."}, "notes": ["r is in Voigt's notation, with x, y and z along a, b and c. Symmetry gives the entries that aren't listed, and all change sign in the inverted crystal.", "Each largest value is over all polarisations of the light and directions of the field. The field's sense, which isn't given, is the one that makes r positive, and its parts' signs follow that.", "A field E changes the refractive index n by −n³rE/2.", "The remaining notes are on the crystal's structure and ground state.", "The gap in r²SCAN is typically 20 to 30% too narrow, by our tests."], "structure": {"cell": {"a": 3.726, "c": 26.625}, "sites": [["Zn", "4e", 0, 0, 0.1981], ["Zn", "4e", 0, 0, 0.4057], ["Be", "2a", 0, 0, 0], ["S", "2c", 0, 0.5, 0.25], ["S", "4f", 0, 0.5, 0.042], ["S", "4f", 0, 0.5, 0.6462]], "relaxed_in": "r²SCAN", "starting_structure": "a calculated one, made by putting other elements into a structure from the Materials Project or the Crystallography Open Database and relaxing it with the learned potential PET-OMat"}, "values": {"largest_r_pm_per_V": 1.53, "largest_n3r_pm_per_V": 18.9, "largest_n3r_over_the_permittivity_along_the_field_pm_per_V": 2.24, "of_the_largest_r": {"light_polarised": "at θ = 53° from z and φ = 0° from x", "field": "at θ = 59° from z and φ = 0° from x", "electrons_part_pm_per_V": 1.24, "ions_part_pm_per_V": 0.29, "clamped_permittivity_along_the_field": 8.41, "vibrations_that_give_most": [{"frequency_cm-1": 284, "part_pm_per_V": 0.2, "kinetic_energy": "71% on S and 29% on Zn"}, {"frequency_cm-1": 155, "part_pm_per_V": 0.18, "kinetic_energy": "61% on S, 23% on Zn and 17% on Be"}, {"frequency_cm-1": 427, "part_pm_per_V": -0.13, "kinetic_energy": "79% on Be and 21% on S"}]}, "r_pm_per_V": {"r51": 1.36, "r13": 1.24}, "electrons_parts_pm_per_V": {"r51": 1.07, "r13": 1.08}, "ions_parts_pm_per_V": {"r51": 0.29, "r13": 0.16}, "refractive_indices_for_light_polarised": {"across c": 2.306, "along c": 2.319}}, "ground_state": {"method": "r²SCAN", "program": "dft", "energy_above_hull_meV_per_atom": 22, "magnetic_order": "none"}, "notes_on_the_results": {"notes": ["The electrons' response keeps r²SCAN's own gap, which is about 3.1 eV on its k-mesh, though a mesh can miss the band edges. The cell is clamped, as above its acoustic resonances, so the part that a piezoelectric strain adds is left out.", "The product n³r is largest for about the same light and field as r.", "The ratio of n³r to the clamped permittivity along the field is largest for about the same light and field as r."]}, "run_times": {"this_property": ["r²SCAN DFPT Raman tensors and χ⁽²⁾ with their ground state (10 atoms, 25 k-points, 200-point k-mesh for the density and further k-points of its own for the field's response): 71 s on 16 vCPUs (AMD EPYC).", "r²SCAN DFPT Γ-point phonons, permittivity and Born charges with their ground state (10 atoms, 49 k-points, further k-points of its own for the field's response): 24 s on 16 vCPUs (AMD EPYC).", "Together these used 25 vCPU-minutes."]}}